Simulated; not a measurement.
{"formula": "Ba2OSe", "space_group": "P4/nmm", "property": "phonon spectrum", "method": {"name": "harmonic phonons by finite displacements in r²SCAN+rVV10", "program": "Our DFT code for the forces and phonopy 4.13 for the interpolation, with our own scripts for the force constants and sums", "known_error": "In our tests of r²SCAN, 11 of 136 crystals with a measured structure had an imaginary mode, and in 7 crystals whose lowest mode was at 20i to 73i cm⁻¹, VASP's lay within 9 cm⁻¹ of it."}, "notes": ["The LO–TO splitting is from Born charges and ε∞ found by perturbation theory in our DFT code with r²SCAN.", "The optical frequencies at Γ are without the shift of the longitudinal modes.", "The zone's boundary is listed only where a wave doubles the cell.", "A negative frequency is an imaginary one.", "Wavevectors q are in the reciprocal axes of the conventional cell.", "The remaining notes are on the crystal's structure and ground state.", "The gap in r²SCAN+rVV10 is typically 20 to 30% too narrow, by our tests."], "caution": "Some of these results are doubtful; see the notes after them.", "structure": {"origin_choice": 2, "cell": {"a": 4.903, "c": 9.677}, "sites": [["Ba", "2a", 0.75, 0.25, 0], ["Ba", "2c", 0.25, 0.25, 0.3445], ["O", "2c", 0.25, 0.25, 0.0948], ["Se", "2c", 0.25, 0.25, 0.6996]], "relaxed_in": "r²SCAN+rVV10", "starting_structure": "a calculated one from the Alexandria database"}, "values": {"has_imaginary_modes": null, "highest_frequency_cm-1": 457, "optical_frequencies_at_gamma_cm-1": [38, 38, 55, 55, 55, 74, 74, 80, 80, 86, 99, 114, 114, 117, 147, 243, 243, 252, 252, 381, 409], "highest_longitudinal_frequency_at_gamma_cm-1": 457, "frequencies_at_zone_boundary_cm-1": {"Z": [23, 23, 24, 24, 55, 57, 59, 59, 73, 73, 77, 80, 80, 108, 114, 114, 140, 147, 242, 242, 253, 253, 419, 452], "M": [32, 32, 55, 55, 69, 69, 75, 75, 76, 76, 88, 88, 92, 92, 110, 110, 172, 172, 270, 270, 342, 342, 385, 385], "R": [41, 41, 52, 52, 79, 79, 86, 86, 94, 94, 94, 94, 105, 105, 107, 107, 146, 146, 251, 251, 325, 325, 382, 382], "A": [47, 47, 55, 55, 61, 61, 81, 81, 82, 82, 90, 90, 95, 95, 97, 97, 174, 174, 270, 270, 348, 348, 384, 384], "X": [48, 48, 52, 52, 71, 71, 80, 80, 87, 87, 94, 94, 104, 104, 124, 124, 144, 144, 251, 251, 332, 332, 369, 369]}, "dispersion_cm-1": {"(ζ, 0, 0)": {"ζ = 0": [0, 0, 0, 38, 38, 55, 55, 55, 74, 80, 80, 86, 99, 114, 114, 116, 117, 147, 243, 243, 252, 348, 381, 409], "ζ = 1/8*": [13, 20, 26, 42, 47, 58, 59, 61, 74, 80, 83, 85, 97, 113, 116, 118, 123, 146, 244, 253, 253, 345, 377, 408], "ζ = 1/4*": [27, 36, 40, 49, 61, 67, 69, 75, 76, 80, 85, 89, 94, 111, 118, 122, 134, 147, 246, 254, 282, 339, 366, 403], "ζ = 3/8*": [40, 46, 47, 53, 68, 74, 77, 80, 81, 85, 87, 97, 101, 104, 118, 131, 133, 149, 248, 253, 316, 334, 358, 390], "ζ = 1/2": [48, 48, 52, 52, 71, 71, 80, 80, 87, 87, 94, 94, 104, 104, 124, 124, 144, 144, 251, 251, 332, 332, 369, 369]}, "(ζ, ζ, 0)": {"ζ = 0": [0, 0, 0, 38, 38, 55, 55, 55, 74, 80, 80, 86, 99, 114, 114, 116, 117, 147, 243, 243, 252, 348, 381, 409], "ζ = 1/8": [-7, 18, 45, 49, 49, 56, 63, 70, 76, 80, 82, 88, 96, 114, 119, 120, 123, 146, 247, 255, 263, 342, 372, 408], "ζ = 1/4": [14, 36, 56, 58, 64, 67, 72, 81, 81, 82, 85, 92, 99, 106, 109, 131, 135, 150, 256, 261, 316, 336, 357, 402], "ζ = 3/8*": [27, 39, 57, 62, 70, 73, 75, 78, 78, 78, 88, 89, 92, 94, 108, 119, 161, 166, 265, 267, 337, 346, 366, 392], "ζ = 1/2": [32, 32, 55, 55, 69, 69, 75, 75, 76, 76, 88, 88, 92, 92, 110, 110, 172, 172, 270, 270, 342, 342, 385, 385]}, "(0, 0, ζ)": {"ζ = 0": [0, 0, 0, 38, 38, 55, 55, 55, 74, 74, 80, 80, 99, 114, 114, 116, 117, 158, 243, 243, 252, 252, 409, 457], "ζ = 1/8*": [6, 6, 18, 37, 37, 55, 55, 55, 74, 74, 80, 80, 98, 109, 114, 114, 124, 157, 243, 243, 252, 252, 410, 456], "ζ = 1/4*": [12, 12, 34, 34, 34, 55, 57, 57, 74, 74, 80, 80, 93, 106, 114, 114, 130, 154, 242, 242, 253, 253, 414, 455], "ζ = 3/8*": [18, 18, 29, 29, 49, 55, 58, 58, 73, 73, 80, 80, 84, 107, 114, 114, 136, 150, 242, 242, 253, 253, 417, 453], "ζ = 1/2": [23, 23, 24, 24, 55, 57, 59, 59, 73, 73, 77, 80, 80, 108, 114, 114, 140, 147, 242, 242, 253, 253, 419, 452]}}, "density_of_states": {"bin_width_cm-1": 25, "percent_of_modes": [1, 10, 16, 27, 12, 5, 3, 0, 0, 2, 8, 1, 2, 5, 3, 4, 2, 0, 0], "percent_imaginary": "<0.1"}, "mean_frequency_cm-1": null, "zero_point_energy_meV_per_atom": null, "vibrational_entropy_J_per_K_mol_atoms": null, "isochoric_heat_capacity_J_per_K_mol_atoms": null}, "ground_state": {"method": "r²SCAN+rVV10", "program": "our DFT code", "energy_above_hull_meV_per_atom": 29, "magnetic_order": "none"}, "notes_on_the_results": {"notes": ["The force constants are from frozen waves at 8 distinct wavevectors, on a superlattice that is at least 13 Å across. One more wave was calculated, where the interpolation was imaginary.", "It isn't settled whether any mode is imaginary. The lowest calculated mode is 7i cm⁻¹ at q = (1/8, 1/8, 0). That mode's stiffness is within the calculation's noise of zero. It has 80% of its kinetic energy on Ba and 17% on Se, and moves the atoms mostly perpendicular to c. Ba moves furthest.", "The sums over the modes don't count as values, since they need every mode to be real, which is in doubt. With every imaginary mode taken as a real one of the same size, the sums over the zone give a mean frequency of 144 cm⁻¹, a zero-point energy of 26.8 meV per atom, and at 298 K an entropy of 41.3 and a heat capacity of 23.5 J/(K·mol of atoms). The lowest gap in the spectrum runs from 174 to 242 cm⁻¹.", "The dispersion's lines are in the reciprocal axes of the conventional cell, and run from Γ up to the wave that doubles the primitive cell. A point with * is interpolated, which is least sure for the lowest branches, and can make a real mode imaginary. At ζ = 0 the longitudinal modes have their shift for that direction. Here the interpolation may well make the lowest modes too soft."]}, "run_times": {"this_property": ["Our DFT code, r²SCAN+rVV10 single point (8 atoms, 128 k-points): 14 s on 4 vCPUs (AMD EPYC).", "Our DFT code, r²SCAN+rVV10 single point, 36 runs: from 7 s (8 atoms, 128 k-points) to 82 s (32 atoms, 32 k-points) on 16 vCPUs, summing to 16 min.", "Our DFT code, r²SCAN DFPT permittivity and Born charges with their ground state (8 atoms, 64 k-points, further k-points of its own for the field's response): 23 s on 4 vCPUs (AMD EPYC).", "phonopy, phonon spectrum and thermal properties from given force constants (8 atoms): 2 s on 4 vCPUs (AMD EPYC).", "phonopy, phonon density of states from given force constants (8 atoms): 2 s on 4 vCPUs (AMD EPYC).", "phonopy, phonon dispersion from given force constants (8 atoms): 1 s on 4 vCPUs (AMD EPYC).", "Together these used 4.3 vCPU-hours."]}}